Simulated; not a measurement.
{"subject": "Diffusion of one Cu adatom at a close-packed step, with Ag in every second site of its edge, of Cu(100)", "series": ["Cu adatoms at a close-packed step of Cu(100), with a solute in its edge, in which the solute changes"], "substrate": "The cell has Ag₂Cu₇₈ and one adatom, in 10.07 × 11.54 Å at 84°, and is 22.9 Å high. It was cut from the fcc crystal (a = 3.561 Å in r²SCAN+rVV10), with close-packed rows along x, and its lowest 40 atoms are held. The slab is the vicinal (9 1 1) face, whose straight steps have no kinks and lie only four or five rows apart. The added element's arrangement is a chosen model, and wasn't compared with others, such as mixed, clustered or misfitted ones. The clean slab was relaxed in each semilocal method, also from one random shake, which found nothing lower by over 0.02 eV. No other reconstruction was tried, whatever the real face does.", "method": {"r²SCAN+rVV10": "Plane-wave PAW in the DFT code, with a cutoff of 450 eV (the middle of a smooth one), 3 × 3 k-points centred on Γ, Gaussian smearing of 0.15 eV extrapolated to zero, and a dipole correction. Sites and saddles were run without spin, unless a test of each found a lower magnetic state. Each site and saddle is converged to 0.03 eV/Å on DFT's own forces, and each saddle's DFT curvature along its path is negative or nearly zero, unless a doubt says otherwise. Forces had an SCF tolerance of 1e-6 eV an atom, which is looser than the default. Each energy had the default, and the program's search for lower electronic states.", "PBEsol": "Converged in the same way at its own lattice constant (+0.1%), with a cutoff of 420 eV. Its points began at r²SCAN+rVV10's, and it had no search of its own for other sites or paths.", "RPBE": "Converged in the same way at its own lattice constant (+3.2%), with a cutoff of 420 eV. Its points began at r²SCAN+rVV10's, and it had no search of its own for other sites or paths.", "search": "The learned potential PET-MAD-S v1.6.0, corrected to this case's 47 r²SCAN+rVV10 points, proposed the structures. From 35 unlike places it found 8 sites and traced 14 paths between sites, and 4 exchanges with one surface atom, of which DFT followed the lowest if it came within about 0.6 eV of the hops. Every energy here is DFT's, but which sites a saddle joins, and the stability of each point in other directions, rest on that corrected potential.", "left_out": "The energies have no zero-point or thermal part, and no spin–orbit coupling. The cell is neutral, and the surface has no defects but those named."}, "known_errors": ["Against 5 measured barriers along steps, r²SCAN+rVV10's median error is 35% (0.27 eV), and against 10 measured Ehrlich–Schwoebel barriers it is 0.15 eV (120% of their mean size), with 0.68 eV the worst. PBEsol's are 39% and 136%, and RPBE's 30% and 98%. Always guessing the median measured value would err by 18% and 0.05 eV (44%), so both miss our marks. It was noticed afterwards that one measured descent probably counts from a trap at the step's brink. Counted so, r²SCAN+rVV10's median error falls to 0.10 eV (85%), which still misses. Real steps have kinks, at which descent can be easier. On flat faces, mostly of metals, r²SCAN+rVV10's barriers have a median error of 26% against 87 measurements, which misses our mark of 20%.", "Against 26 measured adsorption energies of metal atoms, nearly all on metals, r²SCAN+rVV10's median error is 26% (0.53 eV; always guessing the measured median gives 15%), and it binds too strongly in 21. That misses our mark of 10%.", "A harder search from other starts, begun on another potential, was made for 7 random cases of this sort (1 slower one had not ended, and may do worse). It changed none of 27 barriers by over 0.03 eV, and 1 more had a value in only one of the searches. Rearranged structures are only met by chance, and it met one over 0.1 eV below the usual search's lowest in none of those cases.", "In 4 random cases at steps, one more layer with a finer k-mesh and more vacuum changed barriers by a mean of 0.02 eV (4% of their mean size) and at most 0.05 eV, and adsorption energies by a mean of 0.01 eV (1% or less of their mean size) and at most 0.01 eV. It changed one case's Ehrlich–Schwoebel barriers by more, from +0.09 to -0.06 eV by a hop, and from -0.07 to -0.16 by exchange. Wider terraces weren't tried. "], "meanings": "An adsorption energy is from the clean slab and the free atom, and is negative where the atom binds. The terrace's hop runs along the step, between the first and second rows behind the edge's own. A barrier for descending counts from the lowest site at the brink, or from the terrace's if the brink has none. An Ehrlich–Schwoebel barrier is the descent's saddle less that of the terrace's hop. In an exchange the adatom takes the place of an atom of the edge, and pushes it out to the step's foot. Exchange on the terrace and along the foot isn't covered, though on some (100) faces it is the terrace's easier move.", "doubts": ["Some of these results are doubtful; see the notes after them."], "energies_eV": {"barrier for hopping on the terrace": {"r²SCAN+rVV10": 0.623, "PBEsol": 0.63, "RPBE": 0.505}, "barrier for hopping along the step's foot": {"r²SCAN+rVV10": 0.492, "PBEsol": 0.477, "RPBE": 0.404}, "barrier for descending by a hop": {"r²SCAN+rVV10": 0.907, "PBEsol": 0.91, "RPBE": 0.681}, "Ehrlich–Schwoebel barrier, by a hop": {"r²SCAN+rVV10": 0.468, "PBEsol": 0.439, "RPBE": 0.328}, "barrier for descending by exchange": {"r²SCAN+rVV10": 0.272, "PBEsol": 0.334, "RPBE": 0.239}, "Ehrlich–Schwoebel barrier, by exchange": {"r²SCAN+rVV10": -0.167, "PBEsol": -0.137, "RPBE": -0.114}, "energy at the step's foot, from the terrace": {"r²SCAN+rVV10": -0.511, "PBEsol": -0.489, "RPBE": -0.352}, "adsorption energy at the step's foot": {"r²SCAN+rVV10": -3.92, "PBEsol": -3.846, "RPBE": -2.853}, "adsorption energy in the rearranged structure": {"r²SCAN+rVV10": -4.086}}, "agreement_between_methods": ["The barrier for hopping along the step's foot spans 0.088 eV among these 3 methods, or 19% of their mean size.", "The adsorption energy at the step's foot spans 1.067 eV among these 3 methods, or 30% of their mean size.", "Of descent by a hop and descent by exchange, descent by exchange is lower in r²SCAN+rVV10, PBEsol and RPBE.", "They agree on the sign of each energy that more than one of them gives."], "rates_per_second": {"about": "At 25, 100, 250 and 400 °C, for crossing one copy of that saddle from the site that its barrier counts from, by transition-state theory with no tunnelling or recrossing. Every method takes r²SCAN+rVV10's prefactors, which treat the adatom alone, on a held slab, as a quantum harmonic oscillator. The prefactors haven't been checked against measurements, and an error of 0.1 eV in a barrier changes a rate 49-fold at 25 °C and 5.6-fold at 400 °C.", "hopping on the terrace": {"prefactor": "3.7e12, 3.7e12, 3.7e12, 3.7e12 (from vibrations of 3.7, 3.8 and 5.2 THz at the site, and 3.5 and 5.7 THz across the saddle)", "r²SCAN+rVV10": "1.1e2, 1.4e4, 3.7e6, 8.0e7", "PBEsol": "8.4e1, 1.2e4, 3.2e6, 7.1e7", "RPBE": "1.1e4, 5.6e5, 5.1e7, 6.1e8", "fastest_over_slowest": "1.3e2, 49, 16, 8.6"}, "hopping along the step's foot": {"prefactor": "3.5e12, 3.5e12, 3.5e12, 3.5e12 (from vibrations of 3.5, 4.3 and 5.2 THz at the site, and 4.1 and 5.5 THz across the saddle)", "r²SCAN+rVV10": "1.7e4, 8.0e5, 6.4e7, 7.3e8", "PBEsol": "3.1e4, 1.3e6, 8.9e7, 9.4e8", "RPBE": "5.2e5, 1.2e7, 4.5e8, 3.3e9", "fastest_over_slowest": "31, 15, 7, 4.6"}, "descending by a hop": {"prefactor": "4.6e12, 4.5e12, 4.5e12, 4.5e12 (from vibrations of 3.2, 4.1 and 5.1 THz at the site, and 2.7 and 5.6 THz across the saddle)", "r²SCAN+rVV10": "2.1e-3, 2.6e0, 8.3e3, 7.3e5", "PBEsol": "1.9e-3, 2.3e0, 7.7e3, 6.9e5", "RPBE": "1.4e1, 2.9e3, 1.2e6, 3.6e7", "fastest_over_slowest": "7.4e3, 1.2e3, 1.6e2, 52"}, "descending by exchange": {"prefactor": "3.7e12, 3.7e12, 3.7e12, 3.7e12 (assumed to be that for hopping on the terrace, so these rates may be tenfold off or more)", "r²SCAN+rVV10": "9.5e7, 7.9e8, 8.9e9, 3.4e10", "PBEsol": "8.5e6, 1.1e8, 2.3e9, 1.2e10", "RPBE": "3.4e8, 2.2e9, 1.9e10, 6.0e10", "fastest_over_slowest": "40, 19, 8.2, 5.1"}}, "sites_and_saddles_in_r²SCAN+rVV10": {"terrace site": {"nearest_neighbours_A": "2 Cu at 2.38, 2 Cu at 2.39", "distance_beyond_the_edge's_row_A": -3.77, "height_over_the_edge's_row_A": 1.67, "most_displaced_atom_of_the_slab": "Cu, by 0.05 Å", "adatom's_Bader_charge_e": -0.03, "adatom's_Hirshfeld_moment_muB": 0.0, "change_in_the_work_function_eV": -0.12, "atoms_around_the_adatom_A": "Cu 0.00 0.00 0.00; Cu -1.27 -1.00 -1.74; Cu 1.30 1.45 -1.37; Cu -1.26 1.51 -1.35; Cu 1.28 -1.02 -1.74; Cu 0.01 0.53 -3.30; Cu 0.01 -1.95 -3.67; Cu -2.50 0.53 -3.29; Cu 2.53 0.53 -3.29; Cu 0.02 3.03 -2.90"}, "saddle on the terrace": {"energy_over_the_terrace_site_eV": 0.623, "nearest_neighbours_A": "1 Cu at 2.28, 1 Cu at 2.29", "distance_beyond_the_edge's_row_A": -3.77, "height_over_the_edge's_row_A": 1.92, "most_displaced_atom_of_the_slab": "Cu, by 0.08 Å", "adatom's_Bader_charge_e": 0.0, "adatom's_Hirshfeld_moment_muB": 0.0, "change_in_the_work_function_eV": -0.19, "adatom's_rough_share_of_the_motion_along_the_path": 0.95, "atoms_around_the_adatom_A": "Cu 0.00 0.00 0.00; Cu 0.00 1.53 -1.69; Cu 0.00 -0.99 -2.06; Cu 2.49 -0.93 -1.97; Cu -2.49 -0.93 -1.97; Cu 2.49 1.53 -1.60; Cu -2.49 1.53 -1.60; Cu 1.27 0.58 -3.57; Cu -1.27 0.58 -3.57; Ag 0.00 4.04 -0.98; Cu 0.00 -3.42 -2.39"}, "site at the brink": {"energy_over_the_terrace_site_eV": 0.183, "nearest_neighbours_A": "1 Cu at 2.33, 2 Cu at 2.42, 1 Ag at 2.55", "distance_beyond_the_edge's_row_A": -1.4, "height_over_the_edge's_row_A": 1.73, "most_displaced_atom_of_the_slab": "Ag, by 0.10 Å", "adatom's_Bader_charge_e": -0.01, "adatom's_Hirshfeld_moment_muB": 0.0, "change_in_the_work_function_eV": -0.12, "atoms_around_the_adatom_A": "Cu 0.00 0.00 0.00; Cu 1.16 -0.88 -1.82; Cu -1.40 -0.88 -1.76; Cu 1.07 1.62 -1.45; Ag -1.47 1.73 -1.14; Cu -0.17 0.70 -3.34; Ag 3.60 1.64 -1.16; Cu 1.10 -3.32 -2.20; Cu -0.15 -1.79 -3.72; Cu 2.36 0.70 -3.33; Cu 3.65 -0.89 -1.82"}, "saddle of the descent by a hop": {"energy_over_the_terrace_site_eV": 1.091, "nearest_neighbours_A": "1 Cu at 2.26, 1 Ag at 2.53", "distance_beyond_the_edge's_row_A": 0.68, "height_over_the_edge's_row_A": 1.98, "most_displaced_atom_of_the_slab": "Cu, by 0.08 Å", "adatom's_Bader_charge_e": 0.01, "adatom's_Hirshfeld_moment_muB": 0.0, "change_in_the_work_function_eV": -0.17, "adatom's_rough_share_of_the_motion_along_the_path": 0.97, "atoms_around_the_adatom_A": "Cu 0.00 0.00 0.00; Cu 0.65 -0.37 -2.13; Ag -1.87 -0.34 -1.67; Ag 3.14 -0.34 -1.69; Cu -0.63 1.22 -3.47; Cu 0.64 -2.84 -2.38; Cu 1.91 1.22 -3.48; Cu -1.88 -2.89 -2.38; Cu -0.64 -1.32 -3.92"}, "saddle of the descent by exchange": {"energy_over_the_terrace_site_eV": 0.455, "nearest_neighbours_A": "1 Cu at 2.30, 1 Cu at 2.34, 1 Cu at 2.43, 1 Ag at 2.53", "distance_beyond_the_edge's_row_A": -1.03, "height_over_the_edge's_row_A": 1.32, "most_displaced_atom_of_the_slab": "Ag, by 1.12 Å, with its neighbours 2 Cu at 2.53, 1 Cu at 2.54, 1 Cu at 2.67, 1 Cu at 2.75 Å", "adatom's_Bader_charge_e": -0.01, "adatom's_Hirshfeld_moment_muB": 0.0, "change_in_the_work_function_eV": -0.07, "adatom's_rough_share_of_the_motion_along_the_path": 0.41, "atoms_around_the_adatom_A": "Cu 0.00 0.00 0.00; Cu -1.05 -1.39 -1.51; Cu 1.55 1.33 -1.14; Cu 1.53 -1.24 -1.42; Ag -0.95 2.30 -0.50; Cu 0.27 0.27 -2.93; Cu -3.32 1.23 -1.12; Cu -2.20 0.26 -3.00; Cu 0.34 2.81 -2.64; Cu -3.51 -1.25 -1.48; Cu 0.30 -2.22 -3.38; Cu 2.82 0.28 -2.96"}, "site at the step's foot": {"energy_over_the_terrace_site_eV": -0.511, "nearest_neighbours_A": "2 Cu at 2.38, 2 Cu at 2.45, 1 Cu at 2.46", "distance_beyond_the_edge's_row_A": 2.47, "height_over_the_edge's_row_A": -0.04, "most_displaced_atom_of_the_slab": "Cu, by 0.06 Å", "adatom's_Bader_charge_e": -0.01, "adatom's_Hirshfeld_moment_muB": 0.0, "change_in_the_work_function_eV": -0.05, "atoms_around_the_adatom_A": "Cu 0.00 0.00 0.00; Cu 1.30 -0.89 -1.79; Cu -1.30 -0.89 -1.79; Cu -1.26 1.59 -1.38; Cu 1.26 1.59 -1.37; Cu 0.00 -2.44 -0.33; Cu 0.00 0.60 -3.35; Ag 2.51 -2.42 0.00; Ag -2.51 -2.42 -0.01; Cu 0.00 -1.88 -3.74"}, "saddle along the step's foot": {"energy_over_the_terrace_site_eV": -0.019, "nearest_neighbours_A": "1 Cu at 2.27, 1 Cu at 2.41, 1 Ag at 2.61, 1 Cu at 2.63", "distance_beyond_the_edge's_row_A": 2.36, "height_over_the_edge's_row_A": 0.22, "most_displaced_atom_of_the_slab": "Cu, by 0.15 Å", "adatom's_Bader_charge_e": 0.03, "adatom's_Hirshfeld_moment_muB": 0.0, "change_in_the_work_function_eV": -0.06, "adatom's_rough_share_of_the_motion_along_the_path": 0.92, "atoms_around_the_adatom_A": "Cu 0.00 0.00 0.00; Cu -0.17 -0.76 -2.14; Cu -0.18 1.75 -1.64; Ag 1.13 -2.34 -0.21; Cu -1.36 -2.18 -0.55; Cu 2.34 -0.72 -1.95; Cu 2.31 1.73 -1.62; Cu -2.68 -0.69 -1.99; Cu -2.69 1.75 -1.64; Cu 1.10 0.76 -3.60; Cu -1.44 0.77 -3.60; Cu -0.15 -3.26 -2.42"}, "rearranged structure": {"energy_over_the_terrace_site_eV": -0.677, "nearest_neighbours_A": "2 Cu at 2.44, 2 Cu at 2.45, 1 Cu at 2.47, 2 Cu at 2.51, 1 Ag at 2.61", "distance_beyond_the_edge's_row_A": -0.04, "height_over_the_edge's_row_A": 0.03, "most_displaced_atom_of_the_slab": "Ag, by 2.51 Å, with its neighbours 2 Cu at 2.59, 1 Cu at 2.61, 2 Cu at 2.62 Å", "adatom's_Bader_charge_e": -0.04, "adatom's_Hirshfeld_moment_muB": 0.0, "change_in_the_work_function_eV": -0.1, "atoms_around_the_adatom_A": "Cu 0.00 0.00 0.00; Cu 2.44 0.04 0.01; Cu -2.44 0.04 0.01; Cu -1.26 -0.92 -1.88; Cu 1.26 -0.92 -1.88; Cu 0.00 -2.44 -0.35; Cu 1.28 1.61 -1.45; Cu -1.28 1.61 -1.45; Ag 0.00 2.54 0.61; Cu 0.00 0.62 -3.42; Cu -2.51 -2.43 -0.35; Cu 2.51 -2.43 -0.35"}}, "clean_surface": {"work_function_eV": {"r²SCAN+rVV10": 4.48, "PBEsol": 4.54, "RPBE": 4.21}}, "free_atom": {"moment_muB": {"r²SCAN+rVV10": 1.0, "PBEsol": 1.0, "RPBE": 1.0}}, "notes_on_the_results": {"doubts": ["The search met a structure in which the atom has gone beneath the surface, or displaced or reacted with its atoms, and which is 0.17 eV lower in r²SCAN+rVV10. So any barriers are those of a metastable adatom. In r²SCAN+rVV10 that structure is the exchange's end."]}, "run_times": ["r²SCAN+rVV10 relaxation of a bulk metal in the DFT code (1 atoms): 8 s on 8 vCPUs (AMD EPYC).", "r²SCAN+rVV10 relaxation of a clean slab (80 atoms): 435 s on 16 vCPUs (AMD EPYC).", "search for sites and paths on the learned potential PET-MAD-S v1.6.0 (81 atoms): 489 s on 8 vCPUs (AMD EPYC).", "r²SCAN+rVV10 single points that steer the search in the DFT code, 7 runs (81 atoms): 33 to 199 s each on 16 vCPUs (AMD EPYC).", "search for sites and paths on the learned potential PET-MAD-S v1.6.0, corrected to the DFT points so far, 5 runs (81 atoms): 276 to 810 s each on 8 vCPUs (AMD EPYC, Intel Xeon).", "r²SCAN+rVV10 points that settle a minimum, and its search for lower states, in the DFT code, 6 runs (81 atoms): 346 to 543 s each on 16 vCPUs (AMD EPYC).", "r²SCAN+rVV10 points that settle a saddle, and its search for lower states, in the DFT code, 8 runs (81 atoms): 420 to 686 s each on 16 vCPUs (AMD EPYC).", "r²SCAN+rVV10 single point of a clean slab, with the search for lower states, in the DFT code (80 atoms): 426 s on 16 vCPUs (AMD EPYC).", "r²SCAN+rVV10 states of a free atom in the DFT code (1 atoms): 31 s on 8 vCPUs (AMD EPYC).", "r²SCAN+rVV10 single points for the adatom's vibrations in the DFT code, 6 runs (81 atoms): 184 to 212 s each on 16 vCPUs (AMD EPYC).", "PBEsol relaxation of a bulk metal in the DFT code (1 atoms): 7 s on 8 vCPUs (AMD EPYC).", "PBEsol relaxation of a clean slab, 2 runs (80 atoms): 35 to 231 s each on 16 vCPUs (AMD EPYC).", "PBEsol single point of a clean slab, with the search for lower states, in the DFT code (80 atoms): 235 s on 16 vCPUs (AMD EPYC).", "PBEsol states of a free atom in the DFT code (1 atoms): 11 s on 8 vCPUs (AMD EPYC).", "PBEsol points that settle a minimum, and its search for lower states, in the DFT code, 3 runs (81 atoms): 202 to 255 s each on 16 vCPUs (AMD EPYC).", "PBEsol points that settle a saddle, and its search for lower states, in the DFT code, 6 runs (81 atoms): 230 to 450 s each on 16 vCPUs (AMD EPYC).", "RPBE relaxation of a bulk metal in the DFT code (1 atoms): 6 s on 8 vCPUs (AMD EPYC).", "RPBE relaxation of a clean slab, 2 runs (80 atoms): 42 to 251 s each on 16 vCPUs (AMD EPYC).", "RPBE single point of a clean slab, with the search for lower states, in the DFT code (80 atoms): 249 s on 16 vCPUs (AMD EPYC).", "RPBE states of a free atom in the DFT code (1 atoms): 11 s on 8 vCPUs (AMD EPYC).", "RPBE points that settle a minimum, and its search for lower states, in the DFT code, 3 runs (81 atoms): 222 to 235 s each on 16 vCPUs (AMD EPYC).", "RPBE points that settle a saddle, and its search for lower states, in the DFT code, 6 runs (81 atoms): 254 to 485 s each on 16 vCPUs (AMD EPYC)."]}